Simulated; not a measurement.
{"formula": "Zr3FeN", "space_group": "Cmcm", "property": "plasma frequency and Fermi velocity", "method": {"name": "r²SCAN", "program": "The DFT code and BoltzTraP2 26.3.1", "known_error": "In our tests on 28 metals, its plasma frequencies missed the measured ones by 13% in the median and were mostly too high, most of all in the magnets Fe and FeSn, at 1.7 and 2.6 times the measured."}, "notes": ["BoltzTraP2 interpolated the bands from 551 irreducible k-points. The sums over the Fermi surface are at 300 K, without spin–orbit coupling. The plasma frequency is Drude's, unscreened. All electrons are taken to have one mean free path λ, which isn't calculated. Correlations that make electrons heavier are left out.", "These are the figures of the magnetic order that is given, and can change much with that order.", "The remaining notes are on the crystal's structure and ground state.", "r²SCAN can give a metal moments that are too large, or that the real one lacks, and can choose the wrong order."], "values": {"plasma_frequency_eV": 2.11, "rms_fermi_velocity_1e5_m_per_s": 2.08, "resistivity_times_mean_free_path_1e-16_ohm_m2": 24.6, "lowest_plasma_frequency_eV": 1.45, "highest_plasma_frequency_eV": 2.69, "resistivity_times_mean_free_path_along_best_axis_1e-16_ohm_m2": 16.3, "resistivity_times_mean_free_path_along_worst_axis_1e-16_ohm_m2": 47.5}, "structure": {"cell": {"a": 3.324, "b": 11.35, "c": 8.693}, "sites": [["Zr", "4c", 0, 0.0616, 0.25], ["Zr", "8f", 0, 0.3678, 0.0606], ["Fe", "4c", 0, 0.7427, 0.25], ["N", "4a", 0, 0, 0]], "relaxed_in": "r²SCAN", "starting_structure": "a calculated one, made by putting other elements into a structure from the Materials Project or the Crystallography Open Database and relaxing it with the learned potential PET-OMat"}, "ground_state": {"method": "r²SCAN", "program": "dft", "energy_above_hull_meV_per_atom": 47, "magnetic_order": "antiferromagnetic"}, "notes_on_the_results": {"notes": ["The plasma frequency is 2.69 eV along a, 2.02 along b and 1.45 along c, with a root mean square of 2.11. On their own k-mesh, these sums have 0.65 states per eV and atom at the Fermi level.", "The resistivity times λ is 16.3 × 10⁻¹⁶ Ω m² along a, 25.4 along b and 47.5 along c, with a harmonic mean of 24.6."]}, "run_times": {"this_property": ["r²SCAN single point with band energies, 5 runs (10 atoms, 600 k-points, spin-polarised): from 32 s (bands at 88 k-points) to 59 s (bands at 320 k-points) on 16 vCPUs (AMD EPYC), summing to 4.2 min.", "BoltzTraP2, band interpolation and Boltzmann transport, 3 runs (10 atoms, 14 bands): from 6 s (88 irreducible k-points) to 8 s (238 irreducible k-points) on 4 vCPUs (Intel Xeon), summing to 21 s.", "Together these used 68 vCPU-minutes."]}}